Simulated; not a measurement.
{"formula": "La2ZnRuO6", "space_group": "R-3", "property": "magnetic ground state among collinear orders", "method": {"name": "r²SCAN", "program": "dft", "known_error": "On insulators without a U in our tests, it told rightly whether a magnet has a net moment or is an antiferromagnet in 124 of 135, missed measured ordered moments by 0.4 μB on average, and gave an order to 9 of 22 that really have none. Its competing phases and elements may have used one too. Put on one zero, their energies agreed within 0.13 meV per atom in nine of ten, but about one magnetic run in fifty ended in another state."}, "notes": ["The moments are spins alone, and a site's is that within a sphere whose radius is about 0.4 of its atom's shortest bond. That holds only a third to three quarters of a 4d or 5d ion's spin."], "caution": "Some of these results are doubtful; see the notes after them.", "values": {"magnetic_order": "ferromagnetic", "kind_of_order_is_decided_in_this_method": true, "net_moment_μB_per_formula_unit": 2.0, "magnetisation_T": 0.19, "site_moments_μB": {"Ru": 1.15, "O": 0.07}, "list_of_orders": [{"order": "parallel spins", "energy_meV_per_magnetic_atom": 0}, {"order": "spins opposed in 1/3 of the Ru–Ru pairs at 5.49 Å and 1/3 at 5.71 Å", "energy_meV_per_magnetic_atom": 3.3}, {"order": "spins opposed in 1/3 of the Ru–Ru pairs at 5.49 Å and 2/3 at 5.71 Å", "energy_meV_per_magnetic_atom": 4.6}, {"order": "spins opposed in all of the Ru–Ru pairs at 5.49 Å and none at 5.71 Å", "energy_meV_per_magnetic_atom": 5.6}]}, "structure": {"cell": {"a": 5.707, "c": 13.172}, "sites": [["La", "6c", 0, 0, 0.2519], ["Zn", "3a", 0, 0, 0], ["Ru", "3b", 0, 0, 0.5], ["O", "18f", 0.0057, 0.4224, 0.2482]], "relaxed_in": "r²SCAN", "starting_structure": "a calculated one from the Alexandria database"}, "ground_state": {"method": "r²SCAN", "program": "dft", "energy_above_hull_meV_per_atom": 11}, "notes_on_the_results": {"notes": ["By their coarse meshes of k-points, the list's energies can be several meV off.", "This is the lowest state found from six collinear starts. The list's distances and energies, per Ru, are from rougher runs with fewer k-points, on the structure relaxed from parallel spins. With the two compared states relaxed and with the full k-points, the best other state of short period (spins opposed in 1/3 of the pairs at 5.49 Å and 2/3 at 5.71 Å) lies 4.4 meV per Ru higher. An order that turns over less often, as with two layers up and two down, or unevenly, as with one spin in four, lies closer to parallel spins, at +3.3 meV per Ru with the full k-points, but isn't counted as the best other state. The list leaves out further states, from +7.0 up.", "Without a U, the gap in r²SCAN of a compound with moments on an open d shell can be several times too narrow.", "The ground state leaves out spin–orbit coupling, which is strong on Ru, and can change or remove the moments, and with them the order and any gap."]}}